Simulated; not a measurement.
{"series": "Loss of vinyl from Te(vinyl)Z as a radical, in the gas", "what_changes": "the ligand Z, which stays", "about": "These values are gathered from the members' own records, and the series may have further members that aren't given here. A pair of members is compared in the methods that have both. The methods disagree on it if two put it in opposite orders, each by more than any stated margin, and it's otherwise too close to tell if one is within that margin. Signs are counted likewise. A percentage is null where the mean size is within the margin. Agreement between methods doesn't show that they're right.", "quantities": [{"quantity": "the reaction's enthalpy at 298 K, in kJ/mol", "methods_and_checks": ["Single points, in Gaussian bases, on PBE0-D3(BJ) structures, with shared vibrational and spin–orbit terms. CCSD(T) is in a triple-zeta basis, with MP2's correction to quadruple zeta. A member may never have been made. The check that follows covers only the members that are marked as within it. On 36 measured main-group bond enthalpies (nearly all to H, halogens or alkyls, and none of them to Ga or In), ωB97M-V is off by a mean of 10 kJ/mol (3.1%), and passes the marks that were set beforehand."], "members": [{"member": "TeH(vinyl) (Z = H)", "note": "TeH has a degenerate ground state, whose spin–orbit lowering (about 22 kJ/mol to first order) is treated only roughly, and may be missed in part or wholly. Every method shares that error.", "ωB97M-V": 250.1, "PBE0-D3(BJ)": 253.3, "r²SCAN-D4": 238.3, "ωB97M(2)": 260.6, "CCSD(T)": 255.5}, {"member": "TeMe(vinyl) (Z = Me)", "note": "TeMe has a degenerate ground state, whose spin–orbit lowering (about 22 kJ/mol to first order) is treated only roughly, and may be missed in part or wholly. Every method shares that error.", "ωB97M-V": 254.4, "PBE0-D3(BJ)": 257.4, "r²SCAN-D4": 243.5, "ωB97M(2)": 265.4, "CCSD(T)": 260.8}, {"member": "Te(vinyl)2 (Z = vinyl, vinyl)", "ωB97M-V": 252.6, "PBE0-D3(BJ)": 254.2, "r²SCAN-D4": 239.0, "ωB97M(2)": 262.9, "CCSD(T)": 258.6}, {"member": "Te(vinyl)Cl (Z = Cl)", "note": "TeCl has a degenerate ground state, whose spin–orbit lowering (about 22 kJ/mol to first order) is treated only roughly, and may be missed in part or wholly. Every method shares that error.", "ωB97M-V": 251.3, "PBE0-D3(BJ)": 253.8, "r²SCAN-D4": 239.6, "ωB97M(2)": 261.8, "CCSD(T)": 257.6}], "agreement": {"margin": 4.0, "all methods": {"on_each_member's_sign": {"agree": 4, "disagree": 0}, "on_each_pair's_order": {"agree": 1, "disagree": 0, "too_close_to_tell": 5}}, "PBE0-D3(BJ) against ωB97M-V": {"on_each_member's_sign": {"agree": 4, "disagree": 0}, "on_each_pair's_order": {"agree": 1, "disagree": 0, "too_close_to_tell": 5}, "mean_difference": 2.57, "mean_absolute_difference_as_percent_of_the_mean_size": 1.0, "mean_absolute_difference_in_changes_between_members_as_percent_of_their_mean_size": null}, "r²SCAN-D4 against ωB97M-V": {"on_each_member's_sign": {"agree": 4, "disagree": 0}, "on_each_pair's_order": {"agree": 1, "disagree": 0, "too_close_to_tell": 5}, "mean_difference": -12.0, "mean_absolute_difference_as_percent_of_the_mean_size": 4.8, "mean_absolute_difference_in_changes_between_members_as_percent_of_their_mean_size": null}, "ωB97M(2) against ωB97M-V": {"on_each_member's_sign": {"agree": 4, "disagree": 0}, "on_each_pair's_order": {"agree": 1, "disagree": 0, "too_close_to_tell": 5}, "mean_difference": 10.6, "mean_absolute_difference_as_percent_of_the_mean_size": 4.2, "mean_absolute_difference_in_changes_between_members_as_percent_of_their_mean_size": null}, "CCSD(T) against ωB97M-V": {"on_each_member's_sign": {"agree": 4, "disagree": 0}, "on_each_pair's_order": {"agree": 1, "disagree": 0, "too_close_to_tell": 5}, "mean_difference": 6.03, "mean_absolute_difference_as_percent_of_the_mean_size": 2.4, "mean_absolute_difference_in_changes_between_members_as_percent_of_their_mean_size": null}}}, {"quantity": "the length of the bond that breaks, in Å", "methods_and_checks": ["Relaxed in PBE0-D3(BJ), in the DFT code. On 33 measured gas-phase bond lengths, PBE0-D3(BJ) is off by a mean of 0.009 Å (0.5%), and passes the marks that were set beforehand."], "members": [{"member": "TeH(vinyl) (Z = H)", "PBE0-D3(BJ)": 2.094}, {"member": "TeMe(vinyl) (Z = Me)", "PBE0-D3(BJ)": 2.083}, {"member": "Te(vinyl)2 (Z = vinyl, vinyl)", "PBE0-D3(BJ)": 2.09}, {"member": "Te(vinyl)Cl (Z = Cl)", "PBE0-D3(BJ)": 2.083}]}]}